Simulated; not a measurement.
{"conductor": "Ru (hcp)", "grain_boundary": "asymmetric 53° boundary (12 -10 -2 3)/(-4 -6 10 13)", "guest": "C", "series": ["One C atom in each repeat of the asymmetric 53° boundary (12 -10 -2 3)/(-4 -6 10 13) of Ru (hcp)"], "method_of_the_energies": "Plane-wave PAW DFT in our DFT code, at 0 K, without vibrations or spin–orbit coupling. The periodic cell has 288 atoms, and two boundaries about 15 Å apart, which an inversion makes alike. r²SCAN relaxed its atoms (to 0.015 eV/Å, on a coarser mesh, and without the program's test for saddles) and its third vector. The energies are single points on a mesh of 16 k-points in the whole zone, in a single layer along the normal, with a Gaussian smearing of 0.15 eV extrapolated to none, and with the search for lower electronic states on. Those in PBEsol and RPBE are on r²SCAN's structures, scaled evenly to each method's own bulk volume. The plane waves fade out smoothly around 540 eV in r²SCAN, 510 eV in PBEsol and 510 eV in RPBE. The segregation energy is the cost of moving the guest to the boundary from the perfect crystal, so a negative one favours the boundary. In the perfect crystal the guest has the lowest of 3 forms that r²SCAN relaxed, in holes that a learned potential proposed or in an atom's place. That cell is fixed, and has 144 sites and 66 k-points. Any of the host's atoms that are gained or lost count at the bulk's energy. The clean boundary has the same cutoffs and k-points.", "method_of_the_resistance": "Landauer transmission at zero bias between two semi-infinite perfect crystals, from plane-wave PAW DFT in our DFT code, in r²SCAN, PBEsol and LAK (the meta-GGA of Lebeda, Aschebrock and Kümmel), all on one structure. The junction's potential comes from a slab of 432 atoms, with about 15 Å or more of each crystal, k-points that span 38 Å or more, a Gaussian smearing of 0.1 eV and no search for lower electronic states. Each crystal's potential comes from a bulk run of its own. The plane waves fade out smoothly around 540 eV in r²SCAN, 510 eV in PBEsol and 570 eV in LAK. The conductance per area, G, is averaged over the electrons' energies at 300 K, with the atoms at rest, and is summed over 42 inequivalent k-points in r²SCAN, on a fixed mesh of 10×8. With G₁ and G₂ the perfect crystals' ballistic conductances, the specific resistance is 1/G − (1/G₁ + 1/G₂)/2, a formula that takes the arriving electrons' directions to be randomised. 1 fΩ m² is 10⁻¹⁵ Ω m². The junction is one boundary of the periodic cell, cut midway to the next on each side, and not relaxed again. The program's second, refined self-consistent run was left out.", "structure_found_by": "The clean boundary is the lowest that r²SCAN relaxed after a search on learned potentials. The learned potential PET-MAD relaxed one C atom in each of 181 of the boundary's holes, which gave 123 unlike sites that lie within 4 Å of its plane and beside a disturbed atom. This series takes that potential's three lowest, and others spread evenly over its ranks. This one was number 2 from the lowest, and r²SCAN relaxed it, with no annealing. The guests repeat with the cell.", "tests": "For three lone O and C atoms at such boundaries in Ru and Cu, finer meshes at the boundary changed the segregation energy by at most 0.025 eV (2.5%). A finer sum over k-points, with 15 Å of each crystal in place of 11, changed the added resistance by at most 3% of itself. Thicker grains weren't tested with a guest. Without one, grains about 1.7 times as thick changed the resistance by 7% in MoSi2, by 4% in Cu and by under 2% in seven other conductors. On 15 ordered grain boundaries in 11 conductors, 25 Å of each crystal in the slab changed the resistance by at most 0.5%. As a second code, SIESTA with TBtrans repeated 21 of our smaller general boundaries and faults in PBEsol, on the same structures and by the same formula. Of those, 9 had guests, and all were drawn at random. Our DFT code's whole resistance differed from SIESTA's by a median 0.9%, and by at most 19%.", "lab_check": "We found no usable measurement of what a known amount of an impurity adds to a boundary's resistance. On elemental metals' clean boundaries this method missed its lab check, as in earlier studies, since real polycrystals resisted up to several times as much. These energies haven't been compared with measurements.", "geometry": {"chosen": "At random, from the boundaries with unlike planes on the two sides that fit a small periodic cell, are turned by over 15° and lie over 10° from a symmetric one. It stands for a general boundary, but isn't a draw from a real film's.", "lower grain": {"plane": "(12 -10 -2 3)", "along_x": "[-1 -4 5 -6]"}, "upper grain": {"plane": "(-4 -6 10 13)", "along_x": "[-1 -4 5 -6]"}, "disorientation_deg": 53, "that_smallest_equivalent_rotation's_axis_from_the_boundary's_normal_deg": 54, "largest_strain_of_either_grain_in_the_plane_percent": 0.12, "r²SCAN_lattice_constants_A": [2.704, 2.704, 4.262]}, "guests_per_nm2": 0.77, "segregation_energy_eV": {"r²SCAN": -1.44, "PBEsol": -1.54, "RPBE": -1.26}, "resistance": {"r²SCAN": {"specific_resistance_fOhm_m2": 0.778, "conductance_per_fOhm_m2": 0.7099, "perfect_crystal's_ballistic_conductance_per_fOhm_m2": {"lower grain": 1.47, "upper grain": 1.73}, "percent_of_channels_reflected": {"lower grain": 51.6, "upper grain": 58.9}, "percent_that_must_reflect_for_want_of_a_channel_at_the_same_wavevector_of_this_cell": {"lower grain": 0.0, "upper grain": 15.0}, "change_in_the_resistance_on_every_other_k_point_percent": 0.4}, "PBEsol": {"specific_resistance_fOhm_m2": 0.779, "conductance_per_fOhm_m2": 0.7077, "perfect_crystal's_ballistic_conductance_per_fOhm_m2": {"lower grain": 1.46, "upper grain": 1.72}, "percent_of_channels_reflected": {"lower grain": 51.5, "upper grain": 58.8}, "percent_that_must_reflect_for_want_of_a_channel_at_the_same_wavevector_of_this_cell": {"lower grain": 0.0, "upper grain": 15.0}, "change_in_the_resistance_on_every_other_k_point_percent": 0.1}, "LAK": {"specific_resistance_fOhm_m2": 0.785, "conductance_per_fOhm_m2": 0.7067, "perfect_crystal's_ballistic_conductance_per_fOhm_m2": {"lower grain": 1.47, "upper grain": 1.73}, "percent_of_channels_reflected": {"lower grain": 51.9, "upper grain": 59.1}, "percent_that_must_reflect_for_want_of_a_channel_at_the_same_wavevector_of_this_cell": {"lower grain": 0.0, "upper grain": 15.0}, "change_in_the_resistance_on_every_other_k_point_percent": 0.5}}, "its_range_across_methods_as_percent_of_their_mean": 1.0, "resistivity_that_one_such_boundary_across_a_line_every_10_nm_would_add_uOhm_cm": {"r²SCAN": 7.78, "PBEsol": 7.79, "LAK": 7.85}, "the_clean_boundary": {"r²SCAN_energy_J_m2": 2.04, "specific_resistance_fOhm_m2": {"r²SCAN": 0.787, "PBEsol": 0.787, "LAK": 0.795}}, "added_resistance": {"fOhm_m2": {"r²SCAN": -0.009, "PBEsol": -0.008, "LAK": -0.01}, "as_percent_of_the_clean": {"r²SCAN": -1.1, "PBEsol": -1.0, "LAK": -1.2}, "agreement": "It's within our margin of 1.5% in every method.", "fOhm_m2_on_every_other_k_point": {"r²SCAN": -0.011, "PBEsol": -0.011, "LAK": -0.012}}, "the_boundary": {"about": "In r²SCAN, against the perfect crystal with as many atoms. An atom is disturbed if its dozen or so nearest neighbours lie, as a root mean square, over 0.26 Å from their places on either side. Those counts, the distances and the holes are of the host's atoms alone. A guest's neighbours reach to 1.25 times its shortest bond to another element, allowing for the atoms' sizes.", "guests": [{"height_over_the_boundary's_plane_A": 0.0, "neighbours_A": [["Ru", 2.02], ["Ru", 2.05], ["Ru", 2.14], ["Ru", 2.17], ["Ru", 2.22], ["Ru", 2.33]], "Voronoi_volume_A3": 10.0, "Bader_charge_e": -0.81}], "the_guest_in_the_bulk": {"sort": "an added atom", "neighbours_A": [["Ru", 2.0], ["Ru", 2.0], ["Ru", 2.0], ["Ru", 2.0], ["Ru", 2.0], ["Ru", 2.0]], "Voronoi_volume_A3": 8.0, "Bader_charge_e": -0.9}, "farthest_that_a_host_atom_moved_A": 0.1, "with_the_guests": {"repeat's_area_A2": 129.8, "excess_volume_A3_per_A2": 0.27, "disturbed_atoms_per_nm2": 33.9, "thickness_of_their_layer_A": 5.7, "change_in_pairs_within_3.24_A_per_nm2": {"Ru–Ru": -15.4}, "shortest_distances_A": {"Ru–Ru": {"here": 2.35, "in_the_bulk": 2.64}}, "roomiest_hole's_distance_to_its_atoms_A": {"here": 2.19, "in_the_bulk": 1.89}}, "clean": {"repeat's_area_A2": 129.8, "excess_volume_A3_per_A2": 0.25, "disturbed_atoms_per_nm2": 33.9, "thickness_of_their_layer_A": 5.7, "change_in_pairs_within_3.24_A_per_nm2": {"Ru–Ru": -14.6}, "shortest_distances_A": {"Ru–Ru": {"here": 2.32, "in_the_bulk": 2.64}}, "roomiest_hole's_distance_to_its_atoms_A": {"here": 2.17, "in_the_bulk": 1.89}}}, "structure": {"repeat_in_the_plane_A": [[11.129, 0.0, 0.0], [1.6223, 11.665, 0.0]], "lower_crystal": {"fills_the_heights_below_A": 0.0, "vectors_A": [[11.129, 0.0, 0.0], [1.6223, 11.665, 0.0], [-1.6306, -4.7782, 0.208]], "atoms_A": [["Ru", 2.94, 4.907, -0.087], ["Ru", 1.634, 3.527, 1.751]]}, "atoms_between_A": [["Ru", 9.814, 6.755, 0.092], ["Ru", 1.308, 0.129, 0.119], ["Ru", 8.184, 1.977, 0.267], ["Ru", 1.296, 7.015, 0.346], ["Ru", 8.176, 8.87, 0.523], ["Ru", 10.806, 2.242, 0.526], ["Ru", 6.545, 4.092, 0.678], ["Ru", 10.782, 9.121, 0.757], ["Ru", 9.16, 4.346, 0.913], ["Ru", 6.525, 10.976, 0.926], ["Ru", 4.904, 6.188, 1.131], ["Ru", 9.144, 11.233, 1.188], ["Ru", 3.27, 1.403, 1.304], ["Ru", 7.529, 6.457, 1.372], ["Ru", 5.879, 1.679, 1.558], ["Ru", 3.244, 8.32, 1.578], ["Ru", 1.66, 3.527, 1.741], ["Ru", 5.871, 8.577, 1.784], ["Ru", 1.612, 10.408, 1.964], ["Ru", 4.285, 3.762, 1.977], ["Ru", 11.129, 5.641, 2.172], ["Ru", 4.234, 10.674, 2.233], ["Ru", 9.503, 0.844, 2.346], ["Ru", 2.614, 5.907, 2.443], ["Ru", 0.994, 1.108, 2.603], ["Ru", 9.501, 7.746, 2.634], ["Ru", 7.841, 2.965, 2.767], ["Ru", 12.1, 8.009, 2.869], ["Ru", 10.483, 3.248, 3.012], ["Ru", 7.842, 9.857, 3.039], ["Ru", 6.256, 5.052, 3.208], ["Ru", 10.457, 10.107, 3.278], ["Ru", 8.879, 5.291, 3.425], ["Ru", 4.568, 0.301, 3.45], ["Ru", 7.153, 0.566, 3.618], ["Ru", 4.574, 7.199, 3.624], ["Ru", 2.956, 2.37, 3.786], ["Ru", 7.167, 7.485, 3.818], ["Ru", 5.587, 2.644, 4.063], ["Ru", 2.888, 9.282, 4.113], ["Ru", 1.346, 4.506, 4.273], ["Ru", 5.528, 9.533, 4.323], ["Ru", 12.368, 11.386, 4.39], ["Ru", 3.993, 4.784, 4.391], ["Ru", 9.118, 1.866, 4.679], ["Ru", 10.871, 6.618, 4.71], ["Ru", 2.204, -0.011, 4.793], ["Ru", 2.284, 6.855, 4.96], ["Ru", 0.63, 2.142, 4.983], ["Ru", 9.152, 8.774, 5.105], ["Ru", 7.55, 3.87, 5.369], ["Ru", 7.469, 10.842, 5.502], ["Ru", 11.732, 9.0, 5.527], ["Ru", 10.184, 4.208, 5.582], ["Ru", 8.501, 6.356, 5.643], ["Ru", 5.931, 6.055, 5.651], ["Ru", 10.023, 11.179, 5.68], ["Ru", 4.273, 1.183, 5.97], ["Ru", 4.231, 8.08, 6.043], ["Ru", 2.882, 3.31, 6.138], ["Ru", 6.951, 8.488, 6.52], ["Ru", 5.388, 3.508, 6.67], ["Ru", 0.367, 0.408, 6.722], ["C", 2.473, 0.794, 6.787], ["Ru", 5.052, 10.339, 6.829], ["Ru", 3.76, 5.544, 6.832], ["Ru", 6.833, 1.334, 6.851], ["Ru", 1.207, 5.212, 6.924], ["Ru", 9.339, 1.883, 7.043], ["Ru", 2.406, 9.613, 7.271], ["Ru", 10.126, 6.36, 7.427], ["Ru", 7.499, 5.966, 7.774], ["Ru", 11.184, 10.79, 7.793], ["Ru", 1.493, 2.485, 7.843], ["Ru", 8.543, 10.508, 7.858], ["Ru", 5.267, 7.22, 8.11], ["Ru", 10.429, 3.864, 8.185], ["Ru", 2.573, 7.146, 8.227], ["Ru", 7.779, 3.515, 8.305], ["Ru", 4.704, 0.229, 8.411], ["Ru", 11.429, 8.355, 8.449], ["Ru", 3.682, 11.643, 8.619], ["Ru", 8.78, 8.071, 8.788], ["Ru", 5.491, 4.77, 8.858], ["Ru", 2.872, 4.486, 8.995], ["Ru", 10.769, 1.16, 9.085], ["Ru", 6.548, 9.368, 9.101], ["Ru", 8.181, 0.915, 9.163], ["Ru", 3.944, 9.104, 9.397], ["Ru", 11.811, 5.786, 9.457], ["Ru", 5.904, 2.225, 9.512], ["Ru", 9.188, 5.501, 9.713], ["Ru", 1.681, 10.324, 9.827], ["Ru", 3.249, 2.005, 9.853], ["Ru", 10.174, 10.041, 10.04], ["Ru", 6.876, 6.777, 10.105], ["Ru", 0.956, 3.231, 10.249], ["Ru", 4.215, 6.53, 10.317], ["Ru", 7.869, 11.3, 10.392], ["Ru", 9.451, 2.958, 10.475], ["Ru", 1.945, 7.803, 10.646], ["Ru", 5.266, 11.076, 10.68], ["Ru", 7.187, 4.219, 10.861], ["Ru", 10.457, 7.528, 10.872], ["Ru", 1.326, 0.675, 11.092], ["Ru", 4.589, 3.946, 11.102], ["Ru", 8.179, 8.789, 11.244], ["Ru", 9.834, 0.384, 11.326], ["Ru", 2.29, 5.215, 11.489], ["Ru", 5.557, 8.542, 11.51], ["Ru", 7.52, 1.661, 11.63], ["Ru", 10.804, 4.964, 11.753], ["Ru", 3.297, 9.786, 11.873], ["Ru", 4.913, 1.417, 11.904], ["Ru", 8.521, 6.231, 12.132], ["Ru", 11.784, 9.526, 12.139], ["Ru", 2.626, 2.672, 12.306], ["Ru", 5.896, 5.967, 12.366], ["Ru", 9.491, 10.778, 12.522], ["Ru", 11.119, 2.415, 12.564], ["Ru", 3.599, 7.241, 12.738], ["Ru", 6.889, 10.53, 12.75], ["Ru", 8.847, 3.67, 12.929], ["Ru", 0.98, 6.977, 12.973], ["Ru", 2.973, 0.125, 13.138], ["Ru", 6.223, 3.42, 13.173], ["Ru", 9.817, 8.24, 13.344], ["Ru", 1.965, 11.525, 13.386], ["Ru", 3.93, 4.682, 13.574], ["Ru", 7.199, 7.984, 13.589], ["Ru", 9.166, 1.131, 13.768], ["Ru", 1.329, 4.416, 13.805], ["Ru", 4.917, 9.243, 13.972], ["Ru", 6.568, 0.875, 13.988], ["Ru", 10.161, 5.684, 14.198], ["Ru", 2.296, 8.983, 14.217], ["Ru", 4.269, 2.133, 14.375], ["Ru", 7.545, 5.426, 14.432], ["Ru", 11.135, 10.24, 14.595], ["Ru", 1.644, 1.873, 14.635], ["Ru", 5.241, 6.687, 14.812], ["Ru", 8.517, 9.983, 14.84], ["Ru", 10.49, 3.138, 15.014], ["Ru", 2.623, 6.431, 15.051]], "upper_crystal": {"fills_the_heights_above_A": 15.134, "vectors_A": [[11.129, 0.0, 0.0], [1.6223, 11.665, 0.0], [-5.8868, -3.5539, 0.2078]], "atoms_A": [["Ru", 3.937, 4.681, 13.558], ["Ru", 2.63, 6.43, 15.047]]}}, "run_times": ["relaxations of the guest in the boundary's holes, on the learned potential PET-MAD (288 atoms): 882 s on 32 vCPUs (AMD EPYC).", "r²SCAN relaxation of the boundary with its guest, in our DFT code (288 atoms): 20 s on one H200.", "r²SCAN single points of the grains' perfect crystals, in our DFT code, 2 runs (2 atoms): 6 to 27 s each on one H200.", "r²SCAN relaxation of the clean boundary, in our DFT code (286 atoms): 12 s on one H200.", "relaxations of the guest in the perfect crystal's holes, on the learned potential PET-MAD (145 atoms): 63 s on 16 vCPUs (Intel Xeon).", "r²SCAN relaxation of the guest in the perfect crystal, in our DFT code, 3 runs (144 to 145 atoms): 190 to 307 s each on 16 vCPUs (AMD EPYC).", "r²SCAN single point of the perfect supercell, in our DFT code (144 atoms): 56 s on 16 vCPUs (AMD EPYC).", "r²SCAN single point of the guest in the perfect crystal, in our DFT code (145 atoms): 96 s on one H200.", "r²SCAN single point of the perfect supercell, in our DFT code (144 atoms): 72 s on one H200.", "PBEsol relaxation of the bulk, in our DFT code (2 atoms): 8 s on 16 vCPUs (AMD EPYC).", "PBEsol single point of the guest in the perfect crystal, in our DFT code (145 atoms): 54 s on one H200.", "PBEsol single point of the perfect supercell, in our DFT code (144 atoms): 40 s on one H200.", "RPBE relaxation of the bulk, in our DFT code (2 atoms): 9 s on 16 vCPUs (AMD EPYC).", "RPBE single point of the guest in the perfect crystal, in our DFT code (145 atoms): 67 s on one H200.", "RPBE single point of the perfect supercell, in our DFT code (144 atoms): 44 s on one H200.", "r²SCAN single point of the bicrystal with its guests, in our DFT code (288 atoms): 112 s on one H200.", "PBEsol single point of the bicrystal with its guests, in our DFT code (288 atoms): 70 s on one H200.", "PBEsol single points of the grains' perfect crystals, in our DFT code (2 atoms): 13 s on one H200.", "RPBE single point of the bicrystal with its guests, in our DFT code (288 atoms): 61 s on one H200.", "RPBE single points of the grains' perfect crystals, in our DFT code (2 atoms): 12 s on one H200.", "r²SCAN single point of the bicrystal, in our DFT code (286 atoms): 119 s on one H200.", "PBEsol single point of the bicrystal, in our DFT code (286 atoms): 53 s on one H200.", "RPBE single point of the bicrystal, in our DFT code (286 atoms): 68 s on one H200.", "r²SCAN transmission in our DFT code, 2 runs (431 to 432 atoms): 468 to 494 s each on one H200.", "PBEsol transmission in our DFT code, 2 runs (431 to 432 atoms): 419 to 447 s each on one H200.", "LAK transmission in our DFT code, 2 runs (431 to 432 atoms): 505 to 533 s each on one H200.", "r²SCAN relaxation of the boundary with its guests taken out again, in our DFT code (286 atoms): 22 s on one H200."]}